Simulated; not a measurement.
{"formula": "CsAuSnSe3", "space_group": "C2/m", "property": "electric field gradients and quadrupole couplings", "method": {"name": "r²SCAN+rVV10", "program": "dft", "known_error": "These runs use's own PAW data, which differ from the ground state's."}, "notes": ["The gradients are for atoms at rest. Vzz is the tensor's principal value of largest size. A coupling is the size of eQVzz/h, for the isotope's tabulated quadrupole moment Q (Stone, IAEA, INDC(NDS)-0833, 2021). A site's number counts its element's sites in the structure's order.", "Spin–orbit coupling is left out, which can move the gradients at and beside Au and Sn. In our tests it moved some heavy elements' by next to nothing, and Bi's in Bi₂Se₃ by over half.", "The remaining notes are on the crystal's structure and ground state.", "The gap in r²SCAN+rVV10 is typically 20 to 30% too narrow, by our tests."], "values": {"sites": {"Cs": {"Vzz_1e21_V_per_m2": 5.94, "asymmetry": 0.06, "isotope": "133Cs", "quadrupole_coupling_size_MHz": 0.492, "highest_NQR_line_MHz": 0.105}, "Au": {"Vzz_1e21_V_per_m2": -51.8, "asymmetry": 0.07, "Vzz_axis": "towards a neighbouring Se", "isotope": "197Au", "quadrupole_coupling_size_MHz": 684, "highest_NQR_line_MHz": 343}, "Sn": {"Vzz_1e21_V_per_m2": 10.7, "asymmetry": 0.74}, "Se1": {"Vzz_1e21_V_per_m2": -33.9, "asymmetry": 0.31}, "Se2": {"Vzz_1e21_V_per_m2": -32.4, "asymmetry": 0.74}}}, "structure": {"cell": {"a": 14.27, "b": 7.828, "c": 7.651, "beta": 111.13}, "sites": [["Cs", "4i", 0.1538, 0, 0.7642], ["Au", "4g", 0, 0.2109, 0], ["Sn", "4i", 0.4199, 0, 0.623], ["Se", "4i", 0.3866, 0, 0.2665], ["Se", "8j", 0.1419, 0.2215, 0.2926]], "relaxed_in": "r²SCAN+rVV10", "starting_structure": "a calculated one from the Alexandria database"}, "ground_state": {"method": "r²SCAN+rVV10", "program": "dft", "energy_above_hull_meV_per_atom": 18, "magnetic_order": "none"}, "notes_on_the_results": {"notes": ["By Löwdin's projections in the DFT code, Au's d orbitals hold 9.69 electrons, and dxy + dx²−y² − (dxz + dyz)/2 − dz² is +0.21, with z along the axis of Vzz. These counts move charge from anions to cations, so they compare only between sites with like neighbours, and to about 0.03 electron. A positive imbalance makes Vzz more positive, but uneven p orbitals, which aren't counted, often outweigh it.", "The gradient at Au is less sure than the known error says. Those of linear gold(I) were 11 to 38% too small, and those of square-planar gold(III) up to 1.9 mm/s off, most of all where the measured one is near zero."]}, "run_times": {"this_property": ["r²SCAN+rVV10 single point with electric field gradients (12 atoms, 100 k-points): 35 s on 4 vCPUs (Intel Xeon).", "r²SCAN+rVV10 single point (12 atoms, 100 k-points): 12 s on 16 vCPUs (AMD EPYC).", "Together these used 5.5 vCPU-minutes."]}}